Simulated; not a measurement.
{"formula": "La12AlSi5", "space_group": "Immm", "property": "Bader charges", "method": {"name": "r²SCAN, with Bader's analysis of the density", "program": "our DFT code", "known_error": "In our tests on over 100 crystals, our DFT code's and VASP's mean charges of an element differed by 0.01 e in the median, and by about 0.3 e at most, in perchlorates, where our DFT code's match a calculation with all the electrons."}, "notes": ["Sites are numbered by element in the order of the structure's list, and are given only where an element's atoms differ by 0.05 e or more.", "A Bader charge is not an oxidation state: in a salt it's usually smaller, and in an alloy it also counts how the atoms share the space.", "Our own script averages the atoms' charges, and gives any maximum of the density on a bond between two like atoms of a non-metal or metalloid to those atoms.", "Electrons between the atoms, as in an electride, count as an atom's unless the density has a maximum there."], "values": {"mean_charges_e": {"La": 0.85, "Al": -2.01, "Si": -1.65}, "charges_of_unlike_sites_e": {"La1": 0.72, "La2": 0.92, "La3": 0.93, "Si1": -2.05, "Si2": -1.53, "Si3": -1.56}, "mean_basin_volumes_Å3": {"La": 29.5, "Al": 43.1, "Si": 30.1}}, "structure": {"cell": {"a": 9.932, "b": 10.327, "c": 10.666}, "sites": [["La", "8l", 0, 0.1983, 0.2607], ["La", "8m", 0.289, 0, 0.178], ["La", "8n", 0.2358, 0.3225, 0], ["Al", "2a", 0, 0, 0], ["Si", "2c", 0.5, 0.5, 0], ["Si", "4h", 0, 0.3806, 0.5], ["Si", "4j", 0.5, 0, 0.3887]], "relaxed_in": "r²SCAN", "starting_structure": "a calculated one from the Alexandria database"}, "ground_state": {"method": "r²SCAN", "program": "our DFT code", "energy_above_hull_meV_per_atom": 34, "magnetic_order": "none"}, "run_times": {"this_property": ["Our DFT code, r²SCAN single point with Bader charges (18 atoms, 192 k-points): 24 s on 16 vCPUs (AMD EPYC)."]}}